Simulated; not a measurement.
{"formula": "ThB4O8", "space_group": "C2/c", "property": "electronic permittivity and Born charges", "method": {"name": "HSE06 perturbation theory, with the ions held, on the structure from r²SCAN", "program": "dft", "known_error": "In our tests of HSE06 on 19 crystals without moments, the electronic permittivity was typically 2% from the measured one, and at worst 35% too low."}, "notes": ["The indices and the reflectance, at normal incidence, hold well below the gap and above the vibrations, and the polarisability is by Clausius and Mossotti's relation. A single permittivity is a mean over directions, and the single index and the reflectance follow from the mean electronic permittivity. The principal indices are listed lowest first, and the birefringence is their spread.", "Tensors have x along a and y in the plane of a and b, and a Born tensor is that of the atom at its site's listed position, with a row for each direction of the field. An element's sites are numbered in the structure's order.", "The structure's stability wasn't tested in HSE06.", "The values leave out spin–orbit coupling.", "The remaining notes are on the crystal's structure and ground state.", "The gap in r²SCAN is typically 20 to 30% too narrow, by our tests."], "structure": {"cell": {"a": 16.124, "b": 4.202, "c": 7.317, "beta": 114.66}, "sites": [["Th", "4e", 0, 0.1904, 0.25], ["B", "8f", 0.1413, 0.3104, 0.9924], ["B", "8f", 0.196, 0.1977, 0.7046], ["O", "8f", 0.0523, 0.237, 0.9873], ["O", "8f", 0.133, 0.1973, 0.798], ["O", "8f", 0.1572, 0.3504, 0.5109], ["O", "8f", 0.2161, 0.1444, 0.1676]], "relaxed_in": "r²SCAN", "starting_structure": "a calculated one from the Materials Project"}, "values": {"electronic_permittivity": 3.46, "refractive_index": 1.86, "principal_refractive_indices": [1.839, 1.865, 1.874], "birefringence": 0.036, "reflectance_below_the_gap": 0.09, "electronic_polarisability_Å3_per_formula_unit": 12.1, "electronic_permittivity_tensor": [[3.38, 0, 0.02], [0, 3.48, 0], [0.02, 0, 3.51]], "born_charges_e": [{"site": "Th", "mean": 5.47, "tensor": [[5.06, 0, -0.47], [0, 5.38, 0], [-0.2, 0, 5.97]]}, {"site": "B1", "mean": 2.48, "tensor": [[2.47, -0.15, 0.2], [0.15, 2.47, 0.08], [0.16, 0.08, 2.5]]}, {"site": "B2", "mean": 2.68, "tensor": [[2.93, -0.13, 0.14], [0.01, 2.5, -0.06], [-0.11, 0.01, 2.6]]}, {"site": "O1", "mean": -2.21, "tensor": [[-2.32, -0.21, 0.5], [-0.33, -2.05, -0.18], [0.46, -0.31, -2.26]]}, {"site": "O2", "mean": -1.93, "tensor": [[-2.38, -0.09, 0.56], [-0.15, -1.43, -0.2], [0.62, -0.27, -1.99]]}, {"site": "O3", "mean": -1.88, "tensor": [[-1.38, 0.02, -0.43], [-0.01, -2.21, 0.32], [-0.43, 0.34, -2.06]]}, {"site": "O4", "mean": -1.87, "tensor": [[-1.85, -0.36, -0.74], [-0.33, -1.98, 0.2], [-0.6, 0.25, -1.78]]}]}, "ground_state": {"method": "r²SCAN", "program": "dft", "energy_above_hull_meV_per_atom": 0, "magnetic_order": "none"}, "run_times": {"this_property": ["HSE06 single point (26 atoms, 15 k-points): 11 s on 16 vCPUs (AMD EPYC).", "HSE06 DFPT permittivity and Born charges with their ground state (26 atoms, 15 k-points, further k-points of its own for the field's response): 57 s on 16 vCPUs (AMD EPYC).", "Together these used 18 vCPU-minutes."]}}